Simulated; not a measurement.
{"step": "IrCl(CO)3* → IrCl(CO)2* + CO*", "covered_by": "Si*, 8 in the cell, or 7.8 a nm²", "face": "Ir(111)", "about": "Part of a network of reactions for the thermal atomic layer deposition of Ir on itself. The slab was cut from the crystal at rev-vdW-DF2's lattice (a = 3.859 Å), and is 11.1 Å thick, with its lowest 67% of atoms held. In rev-vdW-DF2's tests of this slab with Cl, CO and an adatom, a finer k-mesh than the energies' moved an energy of adsorption by up to 0.02 eV (1.0%), a wider cell (where the site was the same) by 0.05 eV (2.3%), and more held layers by 0.06 eV (2.9%), where the percentages are of those energies' mean size.", "method": "Plane-wave PAW DFT in our DFT code. rev-vdW-DF2 made the structures and vibrations, from starts that learned potentials proposed, and r²SCAN+rVV10, optB88-vdW and RPBE are single points on those structures. optB88-vdW is close kin to rev-vdW-DF2, so their agreement shows little. RPBE has no dispersion, so it binds large fragments too weakly, to the slab and to each other. A star marks what is adsorbed. Energies are electronic, with no zero-point energy unless they say so. PET-MAD ran with D3 dispersion. The slab is Ir96, with its lowest 64 atoms held, in a cell of 1.03 nm² by 30 Å, with a dipole correction. Its k-mesh is 2×2 shifted for structures and 3×3 shifted for energies, which are extrapolated from a Gaussian smearing of 0.2 eV. Each energy had a search for lower electronic states. rev-vdW-DF2's also tested for a magnet, and the other methods have spin only where it found one. In a bond or a structure the slab's atoms are marked (s) and the layer's (l), and z is from the slab's highest atom under the layer alone. Atoms count as bonded within 1.22 times the sum of their covalent radii plus 0.1 Å, and hollows of different stacking aren't told apart. Wavenumbers are with the slab held still, so by the reduced mass the stretch of a bond to one of its atoms is too low, by up to about half where that atom is much the lighter. The layer is held still too, so the stretch of a heavy atom's bond to one of its light atoms can be several times too low. The layer serves as the surface. Its atoms stay near their places in the lowest arrangement found in which all touch the slab, and none of the slab's moves by over about 1.8 Å. Each energy is taken against that layer alone. Whatever the equation names is added to the whole layer. Whether such a layer would form, or last at a process's temperature, isn't tested here. Each reactant and product is at its lowest found, in a cell of its own with the whole layer.", "the_layer_alone_in_rev-vdW-DF2": {"copies_by_their_bonds": {"Si to 3 Ir": 8}, "contacts_of_bonding_length_between_copies": {"Si–Si": 8}}, "search": "The learned potential PET-MAD began 18 scans and 40 guesses with the bonds half made, and refined the lowest. Another search began from a low pose of IrCl(CO)3* that DFT had relaxed, and DFT also tried pulling that apart. DFT tried only the lowest few paths, and a lower one may exist. Moves between sites are taken to be faster than the step.", "known_errors": ["Against 15 barriers of small molecules on Ru, Rh, Ir and NiAl, derived from measurements (three are those of functionals that match molecular beams, one of them RPBE), the mean absolute error was 0.41 eV (46% of the mean size) in rev-vdW-DF2, 0.50 (55%) in r²SCAN+rVV10, 0.35 (39%) in optB88-vdW and 0.16 (18%) in RPBE. On average rev-vdW-DF2 put the 7 from the gas 0.56 eV (77%) too low, the 5 splittings on the surface 0.29 eV (31%) too low and the 3 recombinations 0.28 eV (22%) too high. In rev-vdW-DF2, 29 differences between them of over 0.2 eV (0.87 on average) were 58% off, and 86% had the right sign. So rev-vdW-DF2 missed our pass mark (0.2 eV and 25%, with differences under 50% off and 85% right in sign). RPBE met it. Trends between faces are barely tested. No measured case had a halogen, a precursor or a large ligand, or was on Mo or a silicide.", "In all 26 whole reactions that were checked against tabulated enthalpies (of metal halides, carbonyls and RuO₄), all four methods put the way from the gaseous precursor to the film too far uphill, by a mean 1.6 to 1.9 eV a molecule (47% to 57% of the mean size). Their spread doesn't show this error, and how it's shared among the steps is unknown.", "That check is of clean faces. Among spectators only two values were checked, water's binding among O on Ru and CO's barrier to burning among O on Rh (with 0.44 of a layer, against the measured 0.5), and the mean absolute error was 0.18 eV (20% of the mean size) in rev-vdW-DF2, 0.33 (37%) in r²SCAN+rVV10, 0.18 (21%) in optB88-vdW and 0.27 (30%) in RPBE. These are too few for a pass.", "A lower arrangement may exist. A fragment that is no step's reactant has seldom had such a start.", "Of 161 random states and tops on covered faces, a search twice as long from another seed found one lower by over 0.1 eV for 29 (18%), by 1.12 eV at most, and only a higher one for 25. It found one for 1 of the 2 that had none.", "In 14 random cases with no spin in the narrower cells, VASP's r²SCAN+rVV10 gave the saddles' heights over their two ends within 0.008 eV of this program's on average (1.0% of their mean size), and 0.04 eV at worst."], "outcome": "On the lowest proposed path DFT couldn't converge this step's saddle, so the barrier is only an estimate, which may be too high or too low. The top is no stationary point: DFT relaxed it with its reacting coordinates held where PET-MAD's path was highest, and with springs on any other bond within the adsorbate that was about to part. ", "top_above_the_reactants_eV": {"clean": {"rev-vdW-DF2": 0.02, "r²SCAN+rVV10": 0.02, "optB88-vdW": 0.03, "RPBE": 0.02}}, "top_above_the_free_molecule_eV": {"clean": {"rev-vdW-DF2": -3.31, "r²SCAN+rVV10": -3.93, "optB88-vdW": -3.21, "RPBE": -1.54}}, "in_rev-vdW-DF2": {"apart": {"IrCl(CO)3*": "Ir to 1 Ir and 2 Si; C to 1 Ir and 1 Si; O to 1 Si; C to 1 Si; Cl to 1 Si"}, "at_the_top": {"bonds_to_the_slab_Å": {"Ir1–Si(l)": [2.41, 2.52], "Ir1–Ir(s)": [2.85], "C2–Ir(s)": [1.95], "C2–Si(l)": [2.4], "O3–Si(l)": [1.74], "C6–Si(l)": [1.83], "Cl8–Si(l)": [2.15]}, "own_bonds_Å": {"Ir1–C2": 1.96, "C2–O3": 1.34, "Ir1–C4": 1.89, "C4–O5": 1.15, "C6–O7": 1.17, "Ir1–Cl8": 2.66}, "bader_charge_e": -2.32, "bader_charges_e": {"Ir1": -0.01, "C2": 0.39, "O3": -1.31, "C4": 0.98, "O5": -1.08, "C6": 0.38, "O7": -1.03, "Cl8": -0.64}, "work_function_eV": {"the_layer_alone": 5.23, "with_it": 5.11}, "wavenumbers_cm-1": "161i 45 52 71 78 100 101 126 141 177 203 282 322 405 409 434 474 482 503 557 808 1089 1866 2025", "structure_Å": "Ir1 0.00 0.00 2.90; C2 1.81 0.05 2.16; O3 2.80 0.41 2.99; C4 0.58 -0.01 4.70; O5 0.88 -0.01 5.81; C6 -0.47 2.75 3.52; O7 -0.55 3.07 4.64; Cl8 -2.52 0.15 3.75; Ir(s) -0.48 -0.23 0.10; Si(l) -0.34 -2.13 1.83; Si(l) -2.13 0.60 1.69; Ir(s) 2.18 -0.19 0.27; Si(l) 4.04 0.88 1.86; Si(l) -0.35 2.88 1.69"}}, "doubts": ["Some of these results are doubtful; see the notes after them."], "notes_on_the_results": {"doubts": ["IrCl(CO)3* is 0.63 eV higher in rev-vdW-DF2 in the lowest pose found with no bond past the usual limit.", "On PET-MAD 80 of 112 starts of IrCl(CO)3* broke up, so it may split as it lands. Its state is only the lowest that stayed whole.", "On PET-MAD 22 of 64 starts of IrCl(CO)3* on the clean face broke up, so it may split as it lands. Its state is only the lowest that stayed whole."]}, "run_times": ["a search for a fragment's layers with the learned potential PET-MAD (114 atoms): 1,962 s on 16 vCPUs (AMD EPYC).", "anneals by molecular dynamics, and relaxations with a learned potential, and not DFT (104 atoms): 110 s on one shared H100.", "relaxations with a learned potential, and not DFT (104 atoms): 1 s on one shared H100.", "rev-vdW-DF2 relaxation of a slab in our DFT code, 5 runs (104 atoms): 64 to 286 s each on 16 vCPUs (AMD EPYC, Intel Xeon).", "rev-vdW-DF2 single point on a slab in our DFT code, with a search for lower electronic states, 4 runs (104 to 112 atoms): 35 to 613 s each on 16 vCPUs (AMD EPYC).", "a search for a fragment's poses with the learned potential PET-MAD (112 atoms): 2,524 s on 16 vCPUs (AMD EPYC).", "a search for a step's saddles with the learned potential PET-MAD, 2 runs (112 atoms): 1,556 to 2,130 s each on 16 vCPUs (Intel Xeon).", "rev-vdW-DF2 search for a saddle and its ends in our DFT code, with the learned potential PET-MAD choosing the steps, 3 runs (112 atoms): 1,287 to 3,664 s each on 16 vCPUs (AMD EPYC).", "r²SCAN+rVV10 single point on a slab in our DFT code, with a search for lower electronic states, 2 runs (104 to 112 atoms): 284 to 781 s each on 16 vCPUs (AMD EPYC, Intel Xeon).", "optB88-vdW single point on a slab in our DFT code, with a search for lower electronic states, 2 runs (104 to 112 atoms): 68 to 107 s each on 16 vCPUs (AMD EPYC).", "RPBE single point on a slab in our DFT code, with a search for lower electronic states, 2 runs (104 to 112 atoms): 51 to 92 s each on 16 vCPUs (AMD EPYC).", "rev-vdW-DF2 force constants of an adsorbate by finite differences in our DFT code, 2 runs (112 atoms): 551 to 788 s each on 16 vCPUs (AMD EPYC)."]}